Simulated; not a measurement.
{"formula": "Ti3Mn2Au", "space_group": "P4/mmm", "property": "optical response and colour of a metal", "method": {"name": "r²SCAN", "program": "dft", "known_error": "In our tests on 21 metals, its reflectance near 633 nm missed the measured one by 4 percentage points in the median, but by 19 to 28 in copper, TiN and AuAl₂, and in an earlier test by 38 in VN."}, "notes": ["The spectrum is that of independent particles, without local fields or spin–orbit coupling. The free electrons' damping isn't calculated, but taken as 0.1 eV. The transitions between bands are smeared by 0.1 eV, and their lifetimes, which would smooth peaks and dips, are left out.", "A reflectance is a flat surface's at normal incidence, and the colour is that of its mirror reflection in daylight. They and ε are means over polarisations. The film is free-standing and has that mean ε, and the sunlight is AM1.5G. The sphere is far smaller than the wavelength, and a value for a range is a mean over photon energy. The dip is the lowest clear local minimum from 390 to 750 nm, and its place is only rough.", "These are the figures of the magnetic order that is given, and can change much with that order. The plasma energy and colour can be far off if the moments are false.", "The lowest plasmon is taken as the first energy at which ε₁ rises through zero with an ε₂ under 2, or under 5 if that zero is sharp. The strongest peak of energy loss can lie far higher. Over 8 eV ε₁ often grazes zero, so the plasmon can be many eV wide, and another zero could have counted. Its energy hasn't been tested against measurement.", "The remaining notes are on the crystal's structure and ground state.", "r²SCAN can give a metal moments that are too large, or that the real one lacks, and can choose the wrong order."], "values": {"unscreened_plasma_energy_of_free_electrons_eV": 3.94, "least_unscreened_plasma_energy_over_polarisations_eV": 1.8, "polarisation_of_plasmon_and_onset": "across c", "lowest_plasmon_eV": 13.98, "interband_onset_eV": null, "reflectance_percent": {"450 nm": 45, "550 nm": 46, "633 nm": 51, "650 nm": 53}, "permittivity_at_633_nm": {"ε1": -2.2, "ε2": 14}, "dip_in_reflectance": {"wavelength_nm": 510, "reflectance_percent": 43}, "interband_ε2": {"0.5 eV": 78, "0.75 eV": 67, "1 eV": 34, "1.25 eV": 22, "1.5 eV": 21, "2 eV": 14, "3 eV": 16, "5 eV": 8.9}, "plasmonic_quality_−ε1/ε2_at_633_nm": 0.15, "colour_CIELAB": {"L*": 74, "a*": 4, "b*": 2, "C*": 5}, "sunlight_absorbed_by_an_opaque_piece_percent": 41, "daylight_through_a_10_nm_film_percent": 32, "width_of_hyperbolic_range_eV": 0.0, "absorption_of_a_small_sphere_in_water_um2_per_um3": {"400 to 700 nm": 16, "700 to 1350 nm": 5.8}, "mean_interband_ε2_from_800_to_2500_nm": 42}, "structure": {"cell": {"a": 3.036, "c": 10.021}, "sites": [["Ti", "1a", 0, 0, 0], ["Ti", "2g", 0, 0, 0.313], ["Mn", "2h", 0.5, 0.5, 0.1548], ["Au", "1d", 0.5, 0.5, 0.5]], "relaxed_in": "r²SCAN", "starting_structure": "a calculated one from the Open Quantum Materials Database"}, "ground_state": {"method": "r²SCAN", "program": "dft", "energy_above_hull_meV_per_atom": 42, "magnetic_order": "antiferromagnetic"}, "notes_on_the_results": {"notes": ["The free electrons' plasma energy is 3.94 eV (4.7 across c and 1.8 along c). The plasmon is given for light polarised across c, where the crystal conducts best. That polarisation's ε₁ first rises through zero at 2.31 eV, but with an ε₂ of 14 that is too damped to count as a plasmon. The lowest zero that is sharp, or has little loss, is the plasmon at 13.98 eV.", "Up to 8 eV, the mean ε₂ of the transitions between bands has a local peak of 17 at 3.6 eV. For light polarised across c, the ε₂ of the transitions between bands is already over 1 at 0.3 eV, the lowest energy that is looked at, so no onset is given. A clear window, in which it stays under 1 just above the plasmon, is looked for only where the plasmon lies under 5 eV.", "At 633 nm, depending on the polarisation, it reflects 54% across c and 46% along c, a contrast of 8 points.", "The absorption of a small sphere of it in water has no strong, clear peak between 0.5 and 5 eV, but rises to 60 μm² per μm³ by 5 eV. The sphere's plasmon needs ε₁ near −3.5 and a small ε₂.", "From 0.3 eV, the lowest energy that is looked at, to 0.61 eV, ε₁ is negative for one polarisation and positive for another, and that is the widest of several such stretches. But to count as hyperbolic it has to be larger in size than ε₂ in both, and no such range is 0.05 eV wide. Within that stretch it comes nearest at 0.44 eV, where ε is −117 + 94i across c and 46 + 124i along c."]}, "run_times": {"this_property": ["r²SCAN single point with independent-particle optics (12 atoms, 512 k-points, 107 empty bands, k·p interpolation between the k-points, spin-polarised): 78 min on 16 vCPUs (AMD EPYC)."]}}